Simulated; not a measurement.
{"formula": "KAuCO3", "space_group": "Ibca", "property": "refractive index and optical absorption", "method": {"name": "r²SCAN by independent particles, moved to HSE06's gap, without excitons, local fields, phonons or spin–orbit coupling", "program": "dft", "known_error": "In our tests on 54 crystals with direct gaps over 1.2 eV, it missed the refractive index measured below the gap by 3% on average, while Abbe numbers were about a quarter too high, and absorption near the edge was often only half the measured."}, "notes": ["Local fields, which are strong in a molecule or a molecular ion, would lower the index most along its bonds, and can halve the birefringence, though they hardly changed a carbonate's. If p, d or f levels of Au form a band edge, spin–orbit coupling mixes them, which can brighten a weak or forbidden transition, though not one that parity forbids, and can shrink the spread between polarisations.", "The onsets share the error of HSE06's gap. In our tests on 150 semiconductors to which it gave 1 to 4 eV, HSE06 missed the measured gap by 0.3 eV on average, and was up to about 1 eV too narrow in ionic ones.", "Coordinates of k are in the reciprocal axes of the conventional cell.", "The remaining notes are on the crystal's structure and ground state.", "In our tests on compounds of Rh, Ir, Pd, Pt or Au with oxygen or a halogen, the gap in r²SCAN was typically 30 to 50% narrower than HSE06's, which may itself be too wide."], "caution": "Some of these results are doubtful; see the notes after them.", "structure": {"cell": {"a": 5.695, "b": 5.96, "c": 20.456}, "sites": [["K", "8e", 0, 0.25, 0.1801], ["Au", "8d", 0.25, 0.1434, 0], ["C", "8e", 0, 0.25, 0.3731], ["O", "8e", 0, 0.25, 0.3109], ["O", "16f", 0.1529, 0.1258, 0.9029]], "relaxed_in": "r²SCAN", "starting_structure": "a guess, made by putting other elements into another crystal's structure, and relaxing or resizing it with learned potentials"}, "values": {"refractive_index_at_long_wavelengths": 1.98, "electronic_permittivity": 3.93, "refractive_index_at_589_nm": 2.07, "refractive_index_at_589_nm_by_polarisation": {"along a": 2.06, "along b": 2.16, "along c": 1.97}, "birefringence_at_long_wavelengths": 0.122, "birefringence_at_589_nm": 0.198, "abbe_number": 15, "onset_of_direct_absorption_at_1_per_μm_eV": 3.82, "onset_above_band_gap_eV": 0.62, "onset_of_direct_absorption_at_10_per_μm_eV": 3.88, "direct_absorption_at_589_nm_per_μm": 0, "efficiency_of_an_ideal_solar_cell_0.5_μm_thick_by_direct_absorption_percent": 0.2}, "ground_state": {"method": "r²SCAN", "program": "dft", "energy_above_hull_meV_per_atom": 0, "magnetic_order": "none"}, "notes_on_the_results": {"notes": ["Every transition is moved up by 0.97 eV, which makes the least direct gap 3.30 eV, as in HSE06. The band gap in HSE06 is 3.20 eV, and without phonons nothing is absorbed between the two.", "The transition across r²SCAN's least direct gap, at a point near k = (0, 0.07, 0), is forbidden or nearly so: its Kane energy 2|p|²/m is under 0.01 eV. The first transition at that point whose mean Kane energy is 1 eV or more lies 1.02 eV higher.", "Direct absorption that is under 1 per μm, but can still matter in a thick piece, begins at the least direct gap of 3.30 eV.", "Some polarisation reaches 1 per μm at 3.82 eV, and at 5.33 eV all of them do, a spread of 1.51 eV. By axis, it is first reached at 3.83 eV along a, 3.82 eV along b and 5.33 eV along c.", "Up to 10 eV, the mean ε₂, smoothed by 0.1 eV, has peaks of 5.4 at 4.5 eV, 4.2 at 6.3 eV and 3.5 at 8.1 eV.", "Spin–orbit coupling, which is left out, narrows the least direct gap by 0.14 eV, and may move the onsets by as much."]}, "run_times": {"this_property": ["HSE06 single point with band energies (24 atoms, 32 k-points, bands at 5 k-points): 53 s on 16 vCPUs (Intel Xeon).", "r²SCAN single point with independent-particle optics (24 atoms, 64 k-points, 174 bands, k·p interpolation between the k-points): 2.4 min on 4 vCPUs (Intel Xeon).", "r²SCAN single point with independent-particle optics (24 atoms, 64 k-points, 1 k-point for the optics, 35 empty bands): 36 s on 4 vCPUs (Intel Xeon).", "Together these used 26 vCPU-minutes."]}}